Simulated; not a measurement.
{"formula": "NiInGa4", "space_group": "P2_1/m", "property": "electric field gradients and quadrupole couplings", "method": {"name": "r²SCAN", "program": "our DFT code", "known_error": "In our tests on 74 crystals, 83 quadrupole couplings of various elements lay typically 10% from the measured ones, and within 25% four times in five, though small ones can be far off."}, "notes": ["The gradients are for atoms at rest. Vzz is the tensor's principal value of largest size. A coupling is the size of eQVzz/h, for the isotope's tabulated quadrupole moment Q (Stone, IAEA, INDC(NDS)-0833, 2021). A site's number counts its element's sites in the structure's order.", "Spin–orbit coupling is left out, which can move the gradients at and beside In. In our tests it moved some heavy elements' by next to nothing, and Bi's in Bi₂Se₃ by over half.", "The gradient at Ni is less sure than the known error says. In our repeats of gradients over 0.3 × 10²¹ V/m² that passed our other checks, our DFT code's and VASP's sizes differed by over a quarter at 17 of 48 sites of Ni and 12 of 44 of Ir, against 4% of all others."], "caution": "Some of these results are doubtful; see the notes after them.", "values": {"sites": {"Ni": {"Vzz_1e21_V_per_m2": -1.38, "asymmetry": 0.53, "isotope": "61Ni", "quadrupole_coupling_size_MHz": 5.41, "highest_NQR_line_MHz": 2.83}, "In": {"Vzz_1e21_V_per_m2": -11.3, "asymmetry": 0.95, "isotope": "115In", "quadrupole_coupling_size_MHz": 211, "highest_NQR_line_MHz": 32.5}, "Ga1": {"Vzz_1e21_V_per_m2": -7.46, "asymmetry": 0.16, "Vzz_axis": "at 38° to its shortest bond (to Ga)", "isotope": "69Ga", "quadrupole_coupling_size_MHz": 30.8, "highest_NQR_line_MHz": 15.5}, "Ga2": {"Vzz_1e21_V_per_m2": -8.63, "asymmetry": 0.15, "Vzz_axis": "along c", "isotope": "69Ga", "quadrupole_coupling_size_MHz": 35.7, "highest_NQR_line_MHz": 17.9}, "Ga3": {"Vzz_1e21_V_per_m2": 4.01, "asymmetry": 0.44, "Vzz_axis": "towards a neighbouring Ga", "isotope": "69Ga", "quadrupole_coupling_size_MHz": 16.6, "highest_NQR_line_MHz": 8.56}}}, "structure": {"cell": {"a": 3.837, "b": 7.608, "c": 7.063, "beta": 97.71}, "sites": [["Ni", "2e", 0.2571, 0.25, 0.505], ["In", "2e", 0.6638, 0.25, 0.2325], ["Ga", "2a", 0, 0, 0], ["Ga", "2e", 0.3635, 0.25, 0.8449], ["Ga", "4f", 0.2125, 0.557, 0.3769]], "relaxed_in": "r²SCAN", "starting_structure": "a calculated one from the Alexandria database"}, "ground_state": {"method": "r²SCAN", "program": "our DFT code", "energy_above_hull_meV_per_atom": 99, "magnetic_order": "none"}, "notes_on_the_results": {"notes": ["By Löwdin's projections, Ga1's p orbital along the axis of Vzz holds 0.73 electrons, and the two across it 0.59 each on average; Ga2's p orbital along the axis of Vzz holds 0.78 electrons, and the two across it 0.60 each on average; Ga3's p orbital along the axis of Vzz holds 0.66 electrons, and the two across it 0.74 each on average. These counts move charge from anions to cations, so they compare only between sites with like neighbours, and to about 0.03 electron. In our tests an imbalance of under 0.2 electron followed the gradient poorly.", "At Ni and In, a coarser mesh of k-points may change the gradient by up to a quarter, or by 0.04 × 10²¹ V/m² where it is small.", "Where the asymmetry is near 1, Vzz's sign and axis say little."]}, "run_times": {"this_property": ["Our DFT code, r²SCAN single point with electric field gradients, 2 runs (12 atoms): 11 s (480 k-points) and 24 s (910 k-points) on 16 vCPUs (AMD EPYC).", "Our DFT code, r²SCAN single point (12 atoms, 480 k-points): 30 s on 16 vCPUs (AMD EPYC).", "Together these used 17 vCPU-minutes."]}}